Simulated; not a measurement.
{"formula": "SrPt2In7", "space_group": "I4/mmm", "property": "Bader charges", "method": {"name": "r²SCAN, with Bader's analysis of the density", "program": "our DFT code", "known_error": "In our tests on over 100 crystals, our DFT code's and VASP's mean charges of an element differed by 0.01 e in the median, and by about 0.3 e at most, in perchlorates, where our DFT code's match a calculation with all the electrons."}, "notes": ["Sites are numbered by element in the order of the structure's list, and are given only where an element's atoms differ by 0.05 e or more.", "A Bader charge is not an oxidation state: in a salt it's usually smaller, and in an alloy it also counts how the atoms share the space.", "Our own script averages the atoms' charges, and gives any maximum of the density on a bond between two like atoms of a non-metal or metalloid to those atoms.", "Electrons between the atoms, as in an electride, count as an atom's unless the density has a maximum there.", "The values leave out spin–orbit coupling."], "structure": {"cell": {"a": 4.599, "c": 23.272}, "sites": [["Sr", "2a", 0, 0, 0], ["Pt", "4e", 0, 0, 0.3166], ["In", "2b", 0, 0, 0.5], ["In", "4d", 0, 0.5, 0.25], ["In", "8g", 0, 0.5, 0.1133]], "relaxed_in": "r²SCAN", "starting_structure": "a calculated one from the Alexandria database"}, "values": {"mean_charges_e": {"Sr": 1.24, "Pt": -1.29, "In": 0.19}, "charges_of_unlike_sites_e": {"In1": -0.35, "In2": 0.69, "In3": 0.08}, "mean_basin_volumes_Å3": {"Sr": 19.2, "Pt": 25.8, "In": 25.0}}, "ground_state": {"method": "r²SCAN", "program": "our DFT code", "energy_above_hull_meV_per_atom": 102, "magnetic_order": "none"}, "run_times": {"this_property": ["Our DFT code, r²SCAN single point with Bader charges (10 atoms, 512 k-points): 25 s on 4 vCPUs (AMD EPYC)."]}}